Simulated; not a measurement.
{"series": "Crystals of M(C5Me5)(iPr-famd)Cl2 (C5Me5 is Cc1c(C)c(C)[c-](C)c1C; iPr-famd is CC(C)N=C[N-]C(C)C)", "what_changes": "the metal M, or the crystal's form", "about": "These values are gathered from the members' own records, and the series may have further members that aren't given here. A pair of members is compared in the methods that have both. The methods disagree on it if two put it in opposite orders, each by more than any stated margin, and it's otherwise too close to tell if one is within that margin. Signs are counted likewise. A percentage is null where the mean size is within the margin. Agreement between methods doesn't show that they're right.", "quantities": [{"quantity": "the static energy of sublimation, in kJ/mol", "methods_and_checks": ["Plane-wave PAW DFT in VASP 6.6.1, at 520 eV, without spin–orbit coupling. rev-vdW-DF2 relaxed the crystal, with its cell and in its starting symmetry unless a mode at Γ proved clearly unstable, and the free molecule. r²SCAN-D4, r²SCAN+rVV10 and, in all but the dearest crystals, PBE0-D4 are single points on those structures. The compound is taken to stay this crystal and to evaporate whole: melting, other crystal forms, the loss of a ligand and decomposition weren't calculated, so a value doesn't show that it can be sublimed. In a check against measurements, rev-vdW-DF2 met our marks for enthalpies and temperatures, but missed our mark for changes between like compounds. They're mostly halides, carbonyls, cyclopentadienyls and β-diketonates, with no amide or alkoxide. Some vibrations, single points and gases' shapes were redone after its first scores. On 69 measured crystals the enthalpy's mean error was 13% in rev-vdW-DF2, 13% in r²SCAN-D4, 19% in r²SCAN+rVV10 and 11% in PBE0-D4, with biases of +8%, +3%, +17% and +3%. Part of that is the measurements', as two of one compound differ by 13% on average, in the 39 that have several. In rev-vdW-DF2 the change between 92 like pairs was off by 14 kJ/mol (81% of its mean size), with the right sign in 40 of the 53 changes of 10 kJ/mol or more. On 29, the kelvins at which a measured pressure is reached were off by 8%, 12%, 8% and 12%, in that order of methods, and the pressures by a mean 1.0, 1.6, 1.0 and 1.7 powers of ten. For the 16 metal-organics, hypothetical packings included, log10 of the calculated pressure over the measured one averaged +1.2, +1.9, +0.1 and +2.4, and 9 M(acac)3's entropies of sublimation were 12 to 20% too high, which r²SCAN+rVV10's high enthalpies offset. Hypothetical packings were off by 24% in 25 enthalpies and 15% in 6 temperatures, in rev-vdW-DF2. The worst temperature, ZrBr4's, was off by -44%."], "members": [{"member": "Zr(C5Me5)(iPr-famd)Cl2 in P2_12_12_1, COD 4063032", "rev-vdW-DF2": 133.3, "r²SCAN-D4": 116.7, "r²SCAN+rVV10": 137.6, "PBE0-D4": 113.9}, {"member": "Hf(C5Me5)(iPr-famd)Cl2 in P2_12_12_1, hypothetical, packed as its analogue in COD 4063032", "rev-vdW-DF2": 132.8, "r²SCAN-D4": 115.8, "r²SCAN+rVV10": 137.0, "PBE0-D4": 113.3}], "agreement": {"margin": 2.0, "all methods": {"on_each_member's_sign": {"agree": 2, "disagree": 0}, "on_each_pair's_order": {"agree": 0, "disagree": 0, "too_close_to_tell": 1}}, "r²SCAN-D4 against rev-vdW-DF2": {"on_each_member's_sign": {"agree": 2, "disagree": 0}, "on_each_pair's_order": {"agree": 0, "disagree": 0, "too_close_to_tell": 1}, "mean_difference": -16.8, "mean_absolute_difference_as_percent_of_the_mean_size": 12.6, "mean_absolute_difference_in_changes_between_members_as_percent_of_their_mean_size": null}, "r²SCAN+rVV10 against rev-vdW-DF2": {"on_each_member's_sign": {"agree": 2, "disagree": 0}, "on_each_pair's_order": {"agree": 0, "disagree": 0, "too_close_to_tell": 1}, "mean_difference": 4.25, "mean_absolute_difference_as_percent_of_the_mean_size": 3.2, "mean_absolute_difference_in_changes_between_members_as_percent_of_their_mean_size": null}, "PBE0-D4 against rev-vdW-DF2": {"on_each_member's_sign": {"agree": 2, "disagree": 0}, "on_each_pair's_order": {"agree": 0, "disagree": 0, "too_close_to_tell": 1}, "mean_difference": -19.5, "mean_absolute_difference_as_percent_of_the_mean_size": 14.6, "mean_absolute_difference_in_changes_between_members_as_percent_of_their_mean_size": null}}}]}